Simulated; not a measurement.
{"formula": "Ba3MgRhO6", "space_group": "R-3c", "property": "band gap", "method": {"name": "HSE06, without phonons or spin–orbit coupling", "program": "dft", "known_error": "In our one test on a magnet of a 4d or 5d metal HSE06's gap was about 2 eV wider than the measured one, and in 44 magnetic insulators of 3d metals it missed by 0.7 eV on average."}, "notes": ["The least direct gap is taken within one spin.", "HSE06's band edges were sought on its k-mesh, at points where the ground state's bands lie at or near their edges, and where its own levels pointed to a narrower gap. So a place that symmetry doesn't fix is usually taken from those bands, and is only rough.", "An atomic sphere holds only a third to three quarters of a 4d or 5d ion's spin.", "Coordinates of k are in the reciprocal axes of the conventional cell.", "The remaining notes are on the crystal's structure and ground state.", "r²SCAN can choose the wrong magnetic order, or give one to a crystal that really has none."], "caution": "Some of these results are doubtful; see the notes after them.", "values": {"band_gap_eV": 1.58, "gap_type": "indirect", "valence_top_at": "zone-boundary point k = (0.5, 0.5, 0)", "conduction_bottom_at": "near k = (0.05, 0, 0.37)", "least_direct_gap_eV": 1.69, "least_direct_gap_at": "Γ", "sizes_of_the_largest_moments_within_atomic_spheres_μB": {"Rh": 0.59}}, "structure": {"cell": {"a": 10.175, "c": 11.232}, "sites": [["Ba", "18e", 0.3642, 0, 0.25], ["Mg", "6a", 0, 0, 0.25], ["Rh", "6b", 0, 0, 0], ["O", "36f", 0.0184, 0.1623, 0.3853]], "relaxed_in": "r²SCAN", "starting_structure": "a guess, made by putting other elements into another crystal's structure, and relaxing or resizing it with learned potentials"}, "ground_state": {"method": "r²SCAN", "program": "dft", "energy_above_hull_meV_per_atom": 0, "band_gap_eV": 0.12, "magnetic_order": "ferromagnetic", "kind_of_order_is_decided_in_this_method": false}, "notes_on_the_results": {"notes": ["Both edges belong to the minority spin.", "HSE06 can hold up moments and open a false gap in a compound of a 4d or 5d metal that is really a metal, as many ruthenates and molybdates are.", "The remaining notes are on the crystal's structure and ground state.", "The magnetic order is undecided, since the lowest states are too close to rank with confidence.", "A distortion to a lower symmetry strains the crystal by up to 1.1% and shifts atoms by up to 0.04 Å, which is averaged out in the structure that is given.", "The ground state leaves out spin–orbit coupling, which is strong on Rh, and can change or remove the moments, and with them the order and any gap."]}, "run_times": {"this_property": ["HSE06 single point with band energies, 2 runs (22 atoms, 3×3×3 k-mesh, spin-polarised): 1.7 min (bands at 6 k-points) and 1.7 min (bands at 5 k-points) on 16 vCPUs (AMD EPYC)."]}}